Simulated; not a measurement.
{"formula": "SbO(PO4)", "space_group": "Fddd", "property": "Mössbauer parameters", "of": {"nucleus": "121Sb"}, "method": {"name": "r²SCAN", "program": "dft", "known_error": "In our tests its isomer shifts missed 16 measured ones by 0.5 mm/s on average, and its quadrupole couplings missed 83 measured ones of various elements, three of them Sb's, by 10% in the median."}, "notes": ["The parameters are for atoms at rest. Velocities are for the γ ray of 37.13 keV. The coupling is eQVzz, for the ground level's tabulated quadrupole moment Q of −543 mb (Stone, IAEA, INDC(NDS)-0833, 2021).", "The isomer shift is against InSb, from the density at the nucleus by a straight line that is fitted to the measured shifts of 16 sites. In our tests that line put InSb itself at +0.47 mm/s, and not at zero. How well it ranks similar crystals hasn't been tested.", "Spin–orbit coupling is left out, which can move the gradients at and beside Sb. In our tests it moved some heavy elements' by next to nothing, and Bi's in Bi₂Se₃ by over half.", "The remaining notes are on the crystal's structure and ground state.", "The gap in r²SCAN is typically 20 to 30% too narrow, by our tests."], "caution": "The crystal's structure or ground state is in some doubt; see the notes after the results.", "structure": {"origin_choice": 2, "cell": {"a": 7.109, "b": 11.752, "c": 16.496}, "sites": [["Sb", "16c", 0, 0, 0], ["P", "16g", 0.125, 0.125, 0.4109], ["O", "16g", 0.125, 0.125, 0.0479], ["O", "32h", 0.0493, 0.3635, 0.0349], ["O", "32h", 0.1111, 0.0188, 0.3556]], "relaxed_in": "r²SCAN", "starting_structure": "a calculated one from the Materials Project"}, "values": {"sites": {"Sb": {"isomer_shift_mm_per_s": 8.77, "quadrupole_coupling_mm_per_s": 10.23, "Vzz_1e21_V_per_m2": -23.3, "asymmetry": 0.47, "Vzz_axis": "towards a neighbouring O"}}}, "ground_state": {"method": "r²SCAN", "program": "dft", "energy_above_hull_meV_per_atom": 45, "magnetic_order": "none"}, "notes_on_the_results": {"notes": ["By Löwdin's projections, Sb's valence shell holds 0.95 s and 1.68 p electrons, of which the p orbital along the axis of Vzz holds 0.57 electrons, and the two across it 0.56 each on average. These counts move charge from anions to cations, so they compare only between sites with like neighbours, and to about 0.03 electron. In our tests an imbalance of under 0.2 electron followed the gradient poorly. In a few test crystals an s electron was worth about −19 mm/s of shift, and a p electron +1.", "The remaining notes are on the crystal's structure and ground state.", "The crystal's relaxation began in space group Fdd2 with 28 atoms in the primitive cell, and ended within 0.03 Å of the higher symmetry of space group Fddd.", "The crystal lies 45 meV per atom above another structure of this formula, a measured one (COD 1530584) in space group C2/c."]}, "run_times": {"this_property": ["r²SCAN single point with electric field gradients (28 atoms, 135 k-points): 6 s on 16 vCPUs (AMD EPYC).", "r²SCAN single point (28 atoms, 135 k-points): 18 s on 16 vCPUs (Intel Xeon).", "Together these used 6.4 vCPU-minutes."]}}